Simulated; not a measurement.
{"formula": "SrCa2Zn4", "space_group": "Immm", "property": "Bader charges", "method": {"name": "r²SCAN, with Bader's analysis of the density", "program": "our DFT code", "known_error": "In our tests on over 100 crystals, our DFT code's and VASP's mean charges of an element differed by 0.01 e in the median, and by about 0.3 e at most, in perchlorates, where our DFT code's match a calculation with all the electrons."}, "notes": ["Sites are numbered by element in the order of the structure's list, and are given only where an element's atoms differ by 0.05 e or more.", "A Bader charge is not an oxidation state: in a salt it's usually smaller, and in an alloy it also counts how the atoms share the space.", "Our own script averages the atoms' charges, and gives any maximum of the density on a bond between two like atoms of a non-metal or metalloid to those atoms.", "Electrons between the atoms, as in an electride, count as an atom's unless the density has a maximum there."], "values": {"mean_charges_e": {"Sr": 1.34, "Ca": 1.31, "Zn": -0.99}, "charges_of_unlike_sites_e": {"Zn1": -0.76, "Zn2": -1.22}, "mean_basin_volumes_Å3": {"Sr": 20.3, "Ca": 17.2, "Zn": 31.4}}, "structure": {"cell": {"a": 4.232, "b": 4.474, "c": 19.035}, "sites": [["Sr", "2a", 0, 0, 0], ["Ca", "4j", 0.5, 0, 0.3124], ["Zn", "4i", 0, 0, 0.432], ["Zn", "4j", 0.5, 0, 0.1378]], "relaxed_in": "r²SCAN", "starting_structure": "a calculated one from the Alexandria database"}, "ground_state": {"method": "r²SCAN", "program": "our DFT code", "energy_above_hull_meV_per_atom": 28, "magnetic_order": "none"}, "run_times": {"this_property": ["Our DFT code, r²SCAN single point with Bader charges (7 atoms, 512 k-points): 22 s on 4 vCPUs (AMD EPYC)."]}}